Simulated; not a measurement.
{"property": "core-level binding energies and their shifts (XPS)", "surface": "Si(100)-(2×1), with one H on each dimer atom", "species": "F (fluorine atom), adsorbed whole. It is bonded to 1 Si of the surface. Within the slab 1 Si–Si bond opened.", "structure_from": "r²SCAN+rVV10 in our DFT code relaxed it, after a search with a learned potential. It's the lowest structure found in which the adsorbate stays whole, and its reactions, which may lead lower, weren't searched for. In that functional it lies at -3.76 eV from the clean slab and the free adsorbate.", "series": ["Core levels after adsorption of single atoms on Si(100)-(2×1), with one H on each dimer atom, changing the element", "Core levels after adsorption of the radicals CH3, NH2, OH and F on Si(100)-(2×1), with one H on each dimer atom, changing the element", "Core levels after adsorption of F on H-ended (100) faces, changing the semiconductor", "Core levels after adsorption of F on H-ended Si, changing the face", "Core levels after adsorption of F on the metals, nitrides and oxides that meet in selective deposition, changing the surface", "Core levels after adsorption of F on Si(100), changing how the surface is ended"], "slab": "The slab was cut from the bulk crystal, with 7 atomic layers and an H-capped back. The lowest 2 layers and their H are held. Here its cell has 56 Si, 24 H and F in all, on 1.18 nm², which makes 0.85 of the added species per nm². This is the flat monohydride, whereas a wafer that was last cleaned in HF is rougher and richer in H.", "definition": "A binding energy is the energy that takes one electron out of that atom's core shell, with the other electrons relaxed and the nuclei held, as in the main line of an X-ray photoelectron spectrum (XPS). It counts from the clean face's vacuum level, with the substrate's own lines held where they are on the clean face, as spectra are aligned in practice. A measured spectrum counts from the sample's Fermi level, and so lies several eV lower, so it's the distances between the lines here, the substrate's included, that compare with one. A shift is this line less the other, so that a positive one is a higher binding energy. Its initial-state part is the change in the depth of the shell's Kohn–Sham level without a hole, and its final-state part is the rest, which is negative where the hole is better screened. Satellites, multiplets and vibrations are left out.", "method": "Plane-wave PAW DFT in VASP 6.6.1, in r²SCAN, HSE06 and PBEsol, all on that one structure, with a cutoff of 450 eV, real-space projectors, Gaussian smearing of 0.05 eV, a shifted 2×2 mesh, and the Coulomb kernel cut off across the vacuum. The PAW files are Si_GW, H and F. Each energy is the difference of two self-consistent total energies, with and without the hole (ΔSCF). The hole is spherical and has no spin, and the rest of the core is frozen. The runs are spin-polarised, with the total moment held at 1 μB. The electron leaves the slab. Our own classical correction turns the thin slab, with a hole in every cell, into a thick solid with one hole. It treats the hole as a charge in a layered dielectric (after Komsa and Pasquarello, Phys. Rev. Lett. 110, 095505, 2013), whose permittivity is the slab's own answer to a field in r²SCAN. With a hole the bands' fillings are held, with few or no empty bands, so VASP's warnings of too few bands and of their order are expected. The energy is minimised until a step gains under 3 meV, or for at most 21 steps (twice, if those still gain over 30), in PBEsol from the ground state's orbitals, and then in each other functional from the last one's. That aims at the state which grows out of the ground state, though where the hole pulls an empty level down, electrons can drift into it. HSE06 took one point of that mesh, plus r²SCAN's change from there to the whole mesh. Charges are Bader's, from critic2, and count the hole's own. They're only a rough guide to a shift, since a hole makes its atom's basin swell, and the border between two atoms of one element moves easily. So a species' gain of Bader electrons overstates what the hole draws from the slab, most of all where its atom is bonded to the surface. A bond here is a distance within about 0.4 Å of the sum of two covalent radii.", "scale": "The calculation gives only differences, so each functional is made to match one measured line of each element, which no shift depends on: F 1s at 694.31 eV in HF gas (as given by Beach, 1985); Si 2p3/2 at 107.1 eV in SiH4 gas (our estimate from the 107.3 eV that Ozaki et al., 2016 give for Si 2p, which we take for the doublet's centre).", "known_errors": "Our lab check was on bare and ended faces of Si, Ge, diamond and SiC, small organic molecules on Si and Ge, and bare III–V faces. r²SCAN missed 31 measured shifts between two lines of one element in one sample by 0.12 eV on average, or 25% of their mean size (HSE06 by 0.12 eV and PBEsol by 0.14 eV), and by 0.6 at most, and had the right sign in 24 of the 25 of 0.2 eV or more. It missed 6 distances between lines of unlike elements by 0.17 eV on average, or 0.06% (HSE06 by 0.16 eV and PBEsol by 0.24 eV), and by 0.3 at most. In a change of those from one species or surface to another it missed by 0.23 eV, or 25% of the changes' mean size. That met our own marks. It had no case like this one, with such a species on this sort of substrate, so these values' errors may be larger. On the molecules by which we chose the PAW files, r²SCAN's shifts differed on average from those of all-electron PySCF, whose whole core relaxes, by 0.03 eV for F (3%; 8 molecules; 0.01 eV in the final-state part alone) and 0.18 eV for Si (7%; 6 molecules; 0.11 eV in the final-state part alone). In tests on a few insulators and semiconductors, a line moved by 0.03 eV on average and 0.16 at most with the holes twice as far apart, at the same coverage (21 holes, in PBEsol); by 0.03 eV on average and 0.10 at most with a thicker slab (9 holes, in PBEsol); by 0.01 eV on average and 0.08 at most with a finer k-mesh (15 holes, in PBEsol); by 0.03 eV on average and 0.13 at most with a cutoff of 600 eV and exact projectors (9 holes, in r²SCAN). No shift of a surface species from a free molecule was checked against measurements, and such a one also has the error of the face's vacuum level. The lines are for this coverage, and include the field of the species in the other cells. In three PBEsol tests outside metals, a quarter of the coverage moved a line by 0.14 to 0.37 eV, or 14 to 27% of the species' change to the vacuum level. A line also depends on its structure: bonds 0.02 Å shorter moved one molecule's Hf 4f by 0.22 eV.", "substrate": {"about": "Its own lines are of a hole on one atom near the clean slab's middle, which is only 4 Å under its outermost atoms, moved by their initial-state shifts to the mean of that element's atoms there.", "binding_energy_eV": {"Si 2p3/2": {"r²SCAN": 103.85, "HSE06": 103.91, "PBEsol": 103.99}}, "standard_deviation_of_those_atoms'_levels_in_r²SCAN_eV": {"Si": 0.17}, "electronic_permittivity_in_the_slab's_middle_in_r²SCAN": 11.3, "change_of_the_vacuum_level_from_the_clean_face's_in_r²SCAN_eV": 0.07}, "lines": [{"line": "F 1s", "atom": "F1", "which_is": "F, bonded to Si of the surface", "atoms_like_it_with_itself": 1, "bond_lengths_ang": {"surface Si": [1.62]}, "height_over_the_clean_face's_outermost_heavy_atom_ang": 0.8, "binding_energy_eV": {"r²SCAN": 690.23, "HSE06": 690.11, "PBEsol": 690.12}, "shifts": [{"from": "free HF's F bonded to H", "eV": {"r²SCAN": -4.08, "HSE06": -4.2, "PBEsol": -4.19}, "initial-state_part_in_r²SCAN_eV": -0.09, "final-state_part_in_r²SCAN_eV": -3.99}], "in_r²SCAN": {"bader_charge_without_and_with_the_hole_e": [-0.87, -0.06], "species'_gain_of_bader_electrons_with_the_hole": 0.19, "correction_for_the_hole's_images_already_included_eV": 2.41}}, {"line": "Si 2p3/2", "atom": "Si2", "which_is": "surface Si bonded to H and 2 Si, and to F of the species", "atoms_like_it_with_itself": 1, "bond_lengths_ang": {"H": [1.49], "Si": [2.35, 2.35], "species F": [1.62]}, "height_over_the_clean_face's_outermost_heavy_atom_ang": 0.1, "binding_energy_eV": {"r²SCAN": 105.24, "HSE06": 105.29, "PBEsol": 105.17}, "shifts": [{"from": "the substrate's own line", "eV": {"r²SCAN": 1.39, "HSE06": 1.37, "PBEsol": 1.18}, "initial-state_part_in_r²SCAN_eV": 0.73, "final-state_part_in_r²SCAN_eV": 0.66}], "in_r²SCAN": {"bader_charge_without_and_with_the_hole_e": [1.4, 0.41], "correction_for_the_hole's_images_already_included_eV": 2.31}}, {"line": "Si 2p3/2", "atom": "Si3", "which_is": "surface Si bonded to H and 2 Si", "atoms_like_it_with_itself": 1, "bond_lengths_ang": {"H": [1.49], "Si": [2.31, 2.32]}, "height_over_the_clean_face's_outermost_heavy_atom_ang": 0.0, "binding_energy_eV": {"r²SCAN": 104.06, "HSE06": null, "PBEsol": 104.02}, "why_null": {"HSE06": "Its electrons didn't reach self-consistency."}, "shifts": [{"from": "the substrate's own line", "eV": {"r²SCAN": 0.21, "PBEsol": 0.03}, "initial-state_part_in_r²SCAN_eV": 0.1, "final-state_part_in_r²SCAN_eV": 0.11}], "in_r²SCAN": {"bader_charge_without_and_with_the_hole_e": [0.46, -0.55], "moment_without_and_with_the_hole_muB": [0.25, 0.15], "correction_for_the_hole's_images_already_included_eV": 2.2}}], "agreement_of_the_functionals": {"shifts_whose_sign_they_agree_on": 2, "shifts_whose_sign_they_disagree_on": 0, "other_shifts_within_0.1_eV_of_zero_in_one_or_more": 1, "their_mean_span": "0.17 eV, or 9% of the shifts' mean size"}, "clean_face's_top_atoms'_binding_energies_in_r²SCAN_eV": ["Si bonded to H and 3 Si, 0.0 Å deep: 104.12", "Si bonded to 4 Si, 1.2 Å deep: 103.87"], "structure": {"about": "In Å, with z along the outward normal. The atoms with lines are numbered, and the rest of the species and the slab's nearest atoms follow.", "cell_ang": [[10.872, 0.0, 0.0], [0.0, 10.872, 0.0], [0.0, 0.0, 21.0]], "atoms": ["F1 0.00 0.00 0.00", "Si2 -1.05 1.05 -0.65", "Si3 -3.66 3.66 -0.75", "H -1.71 1.71 0.51", "H -4.18 4.18 0.55", "Si -2.37 5.13 -1.99", "Si -5.13 2.37 -1.99", "Si 0.23 2.50 -1.98", "Si -2.51 -0.23 -1.98", "H 1.82 -1.82 0.65", "Si 2.16 -2.16 -0.76"]}, "run_times": ["the ground state of a slab in VASP, in PBEsol and then r²SCAN, with its answer to a field (81 atoms): 670 s on 16 vCPUs (Intel Xeon).", "the ground state of a slab in VASP, in PBEsol and then r²SCAN and then HSE06 (81 atoms): 632 s on 16 vCPUs (AMD EPYC).", "a core hole of a slab in VASP, in PBEsol and then r²SCAN, 3 runs (81 atoms): 388 to 439 s each on 16 vCPUs (AMD EPYC, Intel Xeon).", "a core hole of a slab in VASP, in PBEsol and then r²SCAN and then HSE06, 3 runs (81 atoms): 388 to 697 s each on 16 vCPUs (AMD EPYC, Intel Xeon)."]}